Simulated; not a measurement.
{"formula": "CsSbP2S7", "space_group": "C2", "property": "refractive index and optical absorption", "method": {"name": "r²SCAN+rVV10 by independent particles, moved to HSE06's gap, without excitons, local fields, phonons or spin–orbit coupling", "program": "dft", "known_error": "In our tests on 54 crystals with direct gaps over 1.2 eV, it missed the refractive index measured below the gap by 3% on average, while Abbe numbers were about a quarter too high, and absorption near the edge was often only half the measured."}, "notes": ["If p, d or f levels of Sb form a band edge, spin–orbit coupling mixes them, which can brighten a weak or forbidden transition, though not one that parity forbids.", "The onsets share the error of HSE06's gap. In our tests on 150 semiconductors to which it gave 1 to 4 eV, HSE06 missed the measured gap by 0.3 eV on average, and was up to about 1 eV too narrow in ionic ones.", "Coordinates of k are in the reciprocal axes of the conventional cell.", "The remaining notes are on the crystal's structure and ground state.", "The gap in r²SCAN+rVV10 is typically 20 to 30% too narrow, by our tests."], "caution": "Some of these results are doubtful; see the notes after them.", "values": {"refractive_index_at_long_wavelengths": 2.45, "electronic_permittivity": 6.02, "refractive_index_at_589_nm": 2.68, "refractive_index_at_589_nm_by_polarisation": {"perpendicular to the ab plane": 2.46, "along b": 2.74, "along a": 2.81}, "birefringence_at_long_wavelengths": 0.216, "birefringence_at_589_nm": 0.353, "abbe_number": 6.9, "onset_of_direct_absorption_at_1_per_μm_eV": 2.93, "onset_above_band_gap_eV": 0.16, "onset_of_direct_absorption_at_10_per_μm_eV": 3.02, "direct_absorption_at_589_nm_per_μm": 0, "efficiency_of_an_ideal_solar_cell_0.5_μm_thick_by_direct_absorption_percent": 5.1}, "structure": {"cell": {"a": 8.997, "b": 10.093, "c": 6.519, "beta": 98.73}, "sites": [["Cs", "2a", 0, 0, 0], ["Sb", "2b", 0, 0.6209, 0.5], ["P", "4c", 0.1892, 0.2705, 0.5975], ["S", "2b", 0, 0.1431, 0.5], ["S", "4c", 0.1262, 0.4247, 0.7607], ["S", "4c", 0.1766, 0.6532, 0.199], ["S", "4c", 0.2138, 0.8076, 0.6558]], "relaxed_in": "r²SCAN+rVV10", "starting_structure": "a calculated one from the Open Quantum Materials Database"}, "ground_state": {"method": "r²SCAN+rVV10", "program": "dft", "energy_above_hull_meV_per_atom": 4, "magnetic_order": "none"}, "notes_on_the_results": {"notes": ["Every transition is moved up by 0.54 eV, which makes the least direct gap 2.93 eV, as in HSE06. The band gap in HSE06 is 2.77 eV, and without phonons nothing is absorbed between the two.", "The transition across r²SCAN+rVV10's least direct gap, at a point near k = (0.61, 0, 0.35), is weak: its Kane energy 2|p|²/m is 0.57 eV, as a mean over polarisations. The first transition at that point whose mean Kane energy is 1 eV or more lies 1.02 eV higher. But absorption is strong just above that gap, so the transition across the least direct gap doesn't describe the edge.", "The polarisations' onsets lie close together: their spread, from where one reaches 1 per μm to where all do, is 0.03 eV.", "Up to 10 eV, the mean ε₂, smoothed by 0.1 eV, has peaks of 6.6 at 3.2 eV, 7.8 at 4.3 eV, 5.7 at 6.4 eV and 6.4 at 7.9 eV.", "Sunlight (AM1.5G) offers 3.3 mA/cm² above the band gap of 2.77 eV, of which a film 500 nm thick on a mirror, with no reflection at its front, absorbs 2.2 by direct transitions. With only the radiative loss of a perfect absorber with that gap, a film's efficiency would be 5.1%.", "Spin–orbit coupling, which is left out, narrows the least direct gap by 0.11 eV, and may move the onsets by as much."]}, "run_times": {"this_property": ["HSE06 single point with band energies (11 atoms, 36 k-points, bands at 8 k-points): 35 s on 16 vCPUs (Intel Xeon).", "r²SCAN+rVV10 single point with independent-particle optics (11 atoms, 60 k-points, 30-point k-mesh for the optics, 91 bands, k·p interpolation between the k-points): 73 s on 4 vCPUs (Intel Xeon).", "r²SCAN+rVV10 single point with independent-particle optics (11 atoms, 60 k-points, 1 k-point for the optics, 21 empty bands): 60 s on 4 vCPUs (Intel Xeon).", "Together these used 18 vCPU-minutes."]}}